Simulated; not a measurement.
{"formula": "AgGaS2", "space_group": "I-42d", "property": "the electronic and static permittivities, Born charges and optical vibrations at Γ", "method": {"name": "the dielectric response, starting from the crystal as relaxed in PBE+D3", "program": "our DFT code", "run_in": "PBE+D3", "as_run": ["Our DFT code calculated the response to a field and the vibrations at Γ by perturbation theory in PBE+D3, for the relaxed crystal. The k-mesh may be coarse for the vibrations. It wasn't refined further, since a small error in their forces would change the static permittivity by under 4%."], "by_quantity": ["birefringence: PBE+D3, of the electrons alone, at long wavelengths; in size", "refractive index: PBE+D3, of the electrons alone, at long wavelengths"], "in_general": "Perturbation theory gives the electronic permittivity and, except in most magnets, the Born charges. Where it can't take the ground state's functional, another stands in. Harmonic vibrations give the ions' part. Against measurements, r²SCAN's electronic permittivity was typically 5% off (HSE06's 2%), at worst 31% high or 66% low, and the top frequency 3%. Across 120 crystals, r²SCAN's static permittivity was typically 4% off below 20, and 21% above. Our DFT code gives the electrons' response and force constants. A repeat uses VASP. Our own scripts take slopes where runs give only forces or Berry phases, impose symmetry and sum rules, find the modes, and apply Gonze and Lee's formulas.", "caveats": ["In our tests r²SCAN's ε∞ was 7% above measurement in GaAs, but 29% in Cu₂O, whose band edge has d states."]}, "caution": "Some of these results are doubtful; see the notes after them.", "values": {"electronic_permittivity": 7.22, "static_permittivity": 10.0, "refractive_index": 2.687, "birefringence": 0.054, "lowest_optical_vibration_at_Γ_in_cm⁻¹": 29, "highest_vibration_at_Γ_without_the_longitudinal_shift_in_cm⁻¹": 356, "highest_vibration_at_Γ_with_the_longitudinal_shift_in_cm⁻¹": 383}, "structure": {"cell": {"a": 5.712, "c": 10.428}, "sites": [["Ag", "4a", 0, 0, 0], ["Ga", "4b", 0, 0, 0.5], ["S", "8d", 0.2845, 0.25, 0.125]], "relaxed_in": "PBE+D3", "starting_structure": "a measured one from the Crystallography Open Database"}, "notes_on_the_results": {"notes": ["Our DFT code calculated the response to a field and the vibrations at Γ by perturbation theory in PBE+D3, for the relaxed crystal. The k-mesh may be coarse for the vibrations. It wasn't refined further, since a small error in their forces would change the static permittivity by under 4%.", "Electronic permittivity ε∞, with the ions held: 7.31 in the plane of a and b and 7.02 along c, with a mean of 7.22. Well below the gap and above the vibrations, the mean gives a refractive index of 2.687, and the birefringence is 0.054, with the lower index for a field along c. In PBE+D3, whose gaps are usually too narrow, the least direct gap is only 1.04 eV, so the index and the figures that follow from it may be too large. In our tests r²SCAN's ε∞ was 7% above measurement in GaAs, but 29% in Cu₂O, whose band edge has d states.", "Born charges in e, as means over directions: Ag +1.04, Ga +2.77, S −1.91 (principal values −2.82, −1.67 and −1.23).", "Static permittivity, with the ions free and the cell held: 9.91 in the plane of a and b and 10.0 along c, with a mean of 9.95. Of the 2.73 that the ions add to the mean, 0.94 comes from the vibration at 314 cm⁻¹ (kinetic energy 61% S and 38% Ga), 0.63 from that at 210 cm⁻¹ (81% S and 11% Ga) and 0.37 from that at 353 cm⁻¹ (81% S and 19% Ga). The lowest vibration that adds 0.1 or more is at 156 cm⁻¹ (58% Ga, 24% Ag and 18% S), and adds 0.13. The polar vibrations' mean frequency, weighted by what each adds and taken over inverse squares, is 255 cm⁻¹. That leaves out those under 156 cm⁻¹, which together add only 0.09.", "Optical vibrations at Γ, without the longitudinal shift, in cm⁻¹: 29* (×2), 59, 63*, 96* (×2), 156* (×2), 185, 210*, 227* (×2), 248, 289, 314* (×2), 327, 347, 353*, 356* (×2). Those marked * are infrared-active. The lowest one's kinetic energy is 80% Ag and 15% S, and the highest one's 81% S and 19% Ga. With the field that a long polar wave brings, the highest frequency in any direction is 383 cm⁻¹, and that vibration's kinetic energy is 76% S and 24% Ga."], "on_the_method": {"caveats": ["In PBE+D3, whose gaps are usually too narrow, the least direct gap is only 1.04 eV, so the index and the figures that follow from it may be too large."]}}, "run_times": {"this_calculation": ["Our DFT code, PBE+D3 DFPT Γ-point phonons, permittivity and Born charges with their ground state (8 atoms, 147 k-points, 960-point non-uniform k-mesh for the field's response in a reduced basis): 2.3 min on 16 vCPUs (Intel Xeon)."]}}